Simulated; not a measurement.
{"formula": "C7H12Cl3NO4S", "space_group": "P-1", "property": "spin–orbit splittings at the band edges", "method": {"name": "r²SCAN with spin–orbit coupling", "program": "dft", "known_error": "In our tests on 11 semiconductors with no atom heavier than tellurium, r²SCAN's split-off energies were typically 5% under the measured ones (in Carrier and Wei, arXiv:cond-mat/0403409), while its gaps are usually too narrow, and its spin splittings have had only one test against measurement (Sakano et al., arXiv:1205.3005)."}, "notes": ["The bands, and so the gap, were made self-consistent with spin–orbit coupling, with no atom moved.", "The crystal has an inversion, which with time reversal keeps every level twofold, so no band's spins are split.", "Coordinates of k are in the reciprocal axes of the conventional cell.", "The remaining notes are on the crystal's structure and ground state.", "In a crystal of molecules, the gap in r²SCAN+rVV10 was typically 35 to 45% narrower than by G₀W₀ in our tests."], "caution": "The crystal's structure or ground state is in some doubt; see the notes after the results.", "structure": {"cell": {"a": 5.824, "b": 8.838, "c": 12.452, "alpha": 73.73, "beta": 87.72, "gamma": 85.59}, "sites": [["C", "2i", 0.0235, 0.0248, 0.2336], ["C", "2i", 0.1205, 0.0195, 0.6537], ["C", "2i", 0.2013, 0.5118, 0.397], ["C", "2i", 0.2988, 0.3706, 0.359], ["C", "2i", 0.3885, 0.4755, 0.7647], ["C", "2i", 0.4132, 0.4192, 0.2428], ["C", "2i", 0.4939, 0.74, 0.034], ["H", "2i", 0.0084, 0.3032, 0.6509], ["H", "2i", 0.155, 0.2987, 0.3565], ["H", "2i", 0.2432, 0.5401, 0.7155], ["H", "2i", 0.2786, 0.4794, 0.1845], ["H", "2i", 0.3346, 0.6836, 0.0324], ["H", "2i", 0.3564, 0.2191, 0.5159], ["H", "2i", 0.4348, 0.6554, 0.5281], ["H", "2i", 0.4674, 0.8289, 0.0798], ["H", "2i", 0.4535, 0.2028, 0.0519], ["H", "2i", 0.4399, 0.809, 0.5803], ["H", "2i", 0.4385, 0.3734, 0.7331], ["H", "2i", 0.4748, 0.3127, 0.2194], ["O", "2i", 0.0663, 0.6056, 0.3226], ["O", "2i", 0.143, 0.1653, 0.6132], ["O", "2i", 0.2478, 0.5313, 0.4868], ["O", "2i", 0.1944, 0.9108, 0.6154], ["N", "2i", 0.4571, 0.2743, 0.4467], ["S", "2i", 0.2744, 0.4024, 0.9057], ["Cl", "2i", 0.0505, 0.0884, 0.8548], ["Cl", "2i", 0.0171, 0.7722, 0.8378], ["Cl", "2i", 0.3222, 0.9768, 0.2738]], "relaxed_in": "r²SCAN+rVV10", "starting_structure": "a measured one from the Crystallography Open Database"}, "values": {"r²SCAN_gap_without_the_coupling_eV": 2.89, "r²SCAN_gap_with_the_coupling_eV": 2.89, "valence_top_at": "zone-boundary point k = (0.5, 0, 0)", "conduction_bottom_at": "zone-boundary point k = (0.5, 0.5, 0.5)", "valence_spin_splitting_meV": 0, "valence_spin_splitting_coefficient_α_eV_Å": 0, "conduction_spin_splitting_meV": 0, "conduction_spin_splitting_coefficient_α_eV_Å": 0}, "ground_state": {"method": "r²SCAN+rVV10", "program": "dft", "energy_above_hull_meV_per_atom": 217, "magnetic_order": "none"}, "notes_on_the_results": {"notes": ["Without the coupling, neither edge is a threefold level that lies clear of the other bands, so no split-off energy is given.", "The remaining notes are on the crystal's structure and ground state.", "The crystal's relaxation moved far from the starting structure.", "Its volume ends 7% smaller than in the measured structure from which it began. The calculation leaves out thermal and zero-point expansion."]}, "run_times": {"this_property": ["r²SCAN single point, 2 runs (56 atoms): 6 s (24 k-points) and 30 s (80 k-points) on 16 vCPUs (Intel Xeon).", "r²SCAN single point with band energies, 2 runs (56 atoms, 24 k-points): 21 s (bands at 36 k-points) and 23 s (bands at 82 k-points) on 16 vCPUs.", "r²SCAN+SOC single point with band energies (56 atoms, 24 k-points, with a search for the band edges over many further k-points): 19 s on 16 vCPUs (AMD EPYC).", "Together these used 26 vCPU-minutes."]}}